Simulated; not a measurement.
{"formula": "Cs2TlSn2Br7", "space_group": "I4/mmm", "property": "refractive index and optical absorption", "method": {"name": "r²SCAN+rVV10 by independent particles, moved to HSE06's gap, without excitons, local fields, phonons or spin–orbit coupling", "program": "dft", "known_error": "In our tests on 54 crystals with direct gaps over 1.2 eV, it missed the refractive index measured below the gap by 3% on average, while Abbe numbers were about a quarter too high, and absorption near the edge was often only half the measured."}, "notes": ["If p, d or f levels of Tl form a band edge, spin–orbit coupling mixes them, which can shrink the spread between polarisations.", "The onsets share the error of HSE06's gap. In our tests on ten halides of Tl or Pb, HSE06 without spin–orbit coupling missed the measured gap by 0.3 eV on average, either way.", "If this is a halide perovskite, its gap with the coupling is far too narrow: in our tests by 0.5 eV with germanium, and in static cubic cells by 1.1 to 2.1 with tin and 1.5 with lead.", "Coordinates of k are in the reciprocal axes of the conventional cell.", "The remaining notes are on the crystal's structure and ground state.", "Without spin–orbit coupling, the gap in r²SCAN+rVV10 of a halide of Tl or Pb is typically about 10% too narrow.", "With spin–orbit coupling a gap in r²SCAN+rVV10 is usually too narrow, so it needn't be nearer the real one than the gap without."], "caution": "Some of these results are doubtful; see the notes after them.", "structure": {"cell": {"a": 5.726, "c": 28.973}, "sites": [["Cs", "4e", 0, 0, 0.1776], ["Tl", "2a", 0, 0, 0], ["Sn", "4e", 0, 0, 0.4005], ["Br", "2b", 0, 0, 0.5], ["Br", "4e", 0, 0, 0.2998], ["Br", "8g", 0, 0.5, 0.0908]], "relaxed_in": "r²SCAN+rVV10", "starting_structure": "a calculated one from the Alexandria database"}, "values": {"refractive_index_at_long_wavelengths": 2.27, "electronic_permittivity": 5.15, "refractive_index_at_589_nm": 2.54, "refractive_index_at_589_nm_by_polarisation": {"across c": 2.66, "along c": 2.35}, "birefringence_at_long_wavelengths": 0.22, "birefringence_at_589_nm": 0.317, "abbe_number": null, "onset_of_direct_absorption_at_1_per_μm_eV": 1.44, "onset_above_band_gap_eV": 0.0, "onset_of_direct_absorption_at_10_per_μm_eV": 2.07, "direct_absorption_at_589_nm_per_μm": 11, "efficiency_of_an_ideal_solar_cell_0.5_μm_thick_by_direct_absorption_percent": 32.7}, "ground_state": {"method": "r²SCAN+rVV10", "program": "dft", "energy_above_hull_meV_per_atom": 60, "magnetic_order": "none"}, "notes_on_the_results": {"notes": ["Every transition is moved up by 0.29 eV, which makes the least direct gap 1.44 eV, as in HSE06. That is also its band gap.", "The transition across r²SCAN+rVV10's least direct gap, at the zone-boundary point k = (0.5, 0.5, 0), is allowed: its Kane energy 2|p|²/m is 3.37 eV, as a mean over polarisations (5.1 across c and 0.00 along c). Another strong transition lies only 0.05 eV higher, and isn't counted.", "Some polarisation reaches 1 per μm at 1.44 eV, and at 2.22 eV all of them do, a spread of 0.79 eV. By axis, it is first reached at 1.44 eV across c and 2.22 eV along c.", "Up to 8 eV, the mean ε₂, smoothed by 0.1 eV, has peaks of 3.6 at 2.9 eV, 3.9 at 3.7 eV, 4.8 at 5.7 eV and 2.5 at 7.5 eV.", "Light of 589 nm lies above the direct gap, so the index there is the real part of a complex one, which we haven't tested and which can change fast with the wavelength. The mean index doesn't rise from 656 nm to 486, where it is 2.47 and 2.40, so it has no Abbe number.", "Sunlight (AM1.5G) offers 31.4 mA/cm² above the band gap of 1.44 eV, of which a film 500 nm thick on a mirror, with no reflection at its front, absorbs 31.2. With only the radiative loss of a perfect absorber with that gap, a film's efficiency would be 32.7%.", "Spin–orbit coupling, which is left out, narrows the least direct gap by 0.23 eV, and may move the onsets by as much."]}, "run_times": {"this_property": ["HSE06 single point with band energies (12 atoms, 49 k-points, bands at 3 k-points): 26 s on 16 vCPUs (Intel Xeon).", "r²SCAN+rVV10 single point with independent-particle optics (12 atoms, 49 k-points, 134 bands, k·p interpolation between the k-points): 2.0 min on 4 vCPUs (Intel Xeon).", "r²SCAN+rVV10 single point with independent-particle optics (12 atoms, 49 k-points, 1 k-point for the optics, 22 empty bands): 49 s on 4 vCPUs (Intel Xeon).", "Together these used 18 vCPU-minutes."]}}